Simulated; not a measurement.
{"formula": "Ba2GaAsTe5", "space_group": "Pnma", "property": "relaxed structure and formation energy", "method": {"name": "r²SCAN+rVV10", "program": "dft"}, "notes": ["A learned potential took the relaxation's first steps, and DFT finished it. No distortion of lower symmetry was looked for, except any that an order of spins or orbitals brings, so the crystal may be unstable against one.", "The values with spin–orbit coupling rest on a further run, with no atom moved. All the others leave it out.", "The hull is built from a list of measured and predicted phases of these elements, in the same method. Most of those were relaxed by a learned potential and then loosely by DFT, which in a few left the potential's cell as it was.", "A label such as Te1 counts that element's sites, in the structure's order.", "The formation energy is relative to bcc Ba, α-Ga, grey As and trigonal Te.", "Our list of phases has no other structure of this formula, so none was compared.", "The gap in r²SCAN+rVV10 is typically 20 to 30% too narrow, by our tests.", "With spin–orbit coupling a gap in r²SCAN+rVV10 is usually too narrow, so it needn't be nearer the real one than the gap without."], "caution": "Some of these results are doubtful; see the notes after them.", "structure": {"cell": {"a": 13.58, "b": 9.47, "c": 9.775}, "sites": [["Ba", "8d", 0.1745, 0.0069, 0.1296], ["Ga", "4c", 0.4017, 0.25, 0.3394], ["As", "4c", 0.4629, 0.25, 0.992], ["Te", "4c", 0.0121, 0.25, 0.9453], ["Te", "4c", 0.2161, 0.25, 0.4017], ["Te", "4c", 0.2834, 0.25, 0.8928], ["Te", "8d", 0.0563, 0.5377, 0.6721]], "relaxed_in": "r²SCAN+rVV10", "before_relaxation": {"source": "a guess, made by putting other elements into another crystal's structure, and relaxing or resizing it with learned potentials", "space_group": "Pnma", "cell": {"a": 13.631, "b": 9.529, "c": 9.87}, "sites": [["Ba", "8d", 0.1763, 0.0065, 0.1324], ["Ga", "4c", 0.4027, 0.25, 0.3411], ["As", "4c", 0.4649, 0.25, 0.9956], ["Te", "4c", 0.0127, 0.25, 0.9457], ["Te", "4c", 0.2172, 0.25, 0.4026], ["Te", "4c", 0.2864, 0.25, 0.8959], ["Te", "8d", 0.0539, 0.5389, 0.6753]]}}, "values": {"formation_energy_eV_per_atom": -1.09, "energy_above_hull_meV_per_atom": 0, "cohesive_energy_eV_per_atom": 3.65, "band_gap_eV": 1.24, "gap_is_direct": false, "least_direct_gap_eV": 1.39, "density_g_per_cm3": 5.59, "volume_Å3_per_atom": 34.92, "magnetic_order": "none", "formation_energy_with_spin_orbit_eV_per_atom": -1.083, "band_gap_with_spin_orbit_eV": 1.09, "least_direct_gap_with_spin_orbit_eV": 1.25, "dimensions_of_bonding": 3, "is_polar": false, "nearest_neighbours_Å": {"Ga–Te": 2.58, "As–Te": 2.62, "Ba–Te": 3.56}, "neighbours": {"Ba": "8 Te at 3.56 to 3.70 Å", "Ga": "4 Te (1 at 2.58, 1 at 2.59 and 2 at 2.65 Å) [GaTe₄ tetrahedron, angles 99 to 112°]", "As": "3 Te (1 at 2.62 and 2 at 2.69 Å)", "Te1 and Te2": "1 Ga at 2.58 to 2.59 Å and 4 Ba at 3.56 to 3.66 Å", "Te3": "1 As at 2.62 Å and 4 Ba (2 at 3.58 and 2 at 3.59 Å)", "Te4": "1 Ga at 2.65 Å, 1 As at 2.69 Å (Ga–Te–As 82°) and 2 Ba at 3.69 and 3.70 Å"}, "shortest_distances_of_other_pairs_Å": {"Ba–Ga": 3.88}, "lowest_mixture_of_other_formulas": [{"formula": "BaTe2", "space_group": "I4/mcm", "share_of_atoms": 0.5, "formation_energy_eV_per_atom": -1.433, "structure_is_from": "the Materials Project"}, {"formula": "BaGa2Te4", "space_group": "P4/nbm", "share_of_atoms": 0.389, "formation_energy_eV_per_atom": -0.932, "structure_is_by_analogy": true}, {"formula": "As", "share_of_atoms": 0.111}], "energy_above_that_mixture_meV_per_atom": -11}, "notes_on_the_results": {"notes": ["The relaxed crystal is itself among the listed phases, one built by analogy with a form of Ba₂GaAsSe₅.", "No moments survive from a start with parallel spins.", "The band gap is indirect, from a point near k = (0, 0.48, 0.15) to the zone-boundary point k = (0.5, 0, 0.5). The least direct gap lies at a point near k = (0.42, 0, 0.39). Here k is in the reciprocal axes of the conventional cell.", "Its band edges weren't searched for again with spin–orbit coupling, so its gap with that may be too wide."], "on_the_method": {"known_error": "On compounds with a large volume per atom in our tests, it missed measured formation enthalpies by 0.06 eV per atom and volumes by 1.7% on average. Its competing phases and elements may have used any of our builds. Put on one zero, their energies agreed within 0.13 meV per atom in nine of ten, but about one magnetic run in fifty ended in another state."}}, "run_times": {"relaxation_and_ground_state": ["The learned potential PET-MAD, first guess at the structure, which DFT may not use (36 atoms): 12 s on 4 vCPUs (AMD EPYC).", "r²SCAN+rVV10 single point, 2 runs (36 atoms): 12 s (36 k-points) and 17 s (8 k-points, spin-polarised) on 16 vCPUs (AMD EPYC).", "r²SCAN+rVV10 single point (36 atoms, 8 k-points): 21 s on 4 vCPUs (AMD EPYC).", "r²SCAN+rVV10 relaxation (36 atoms, 8 k-points, 7 steps): 52 s on 16 vCPUs (Intel Xeon).", "r²SCAN+rVV10 single point with band energies, 5 runs (36 atoms, 8 k-points): from 24 s (bands at 25 k-points) to 40 s (bands at 36 k-points) on 16 vCPUs (AMD EPYC), summing to 2.7 min.", "r²SCAN+rVV10+SOC single point with band energies (36 atoms, 8 k-points, bands at 15 k-points): 52 s on 16 vCPUs (AMD EPYC).", "Together these used 81 vCPU-minutes."]}}